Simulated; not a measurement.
{"molecule": "Me2SO", "what": "How dimethyl sulfoxide ionises, takes up an electron and breaks into ions, in the gas", "formula": "C2H6OS", "smiles": "CS(C)=O", "about": "Each species is calculated as one molecule in vacuum, in its lowest form found. Molecules are chosen to fill series, and some have never been made.", "series": ["The ions of sulfides and their oxides, in the gas", "Ions by the loss of CH3 from sulfides and their oxides, in the gas", "Ions by the loss of H from sulfides and their oxides, in the gas"], "method": {"program": "PySCF 2.15.1, with density fitting. Our own code converges most of its orbitals, by direct minimisation, moves the atoms, and does some of its sums in a faster order.", "structures": "Relaxed in ωB97X-D3(BJ) and def2-TZVP (def2-SVP on C and H past 12 atoms), with core potentials beyond Kr, and with diffuse s and p functions for an anion. Differences of its forces gave the harmonic vibrations. Hirshfeld's charges and spins rest on spherical, spin-restricted Hartree–Fock atoms in their ground configurations, with fractional fillings.", "search": "A neutral's shapes, conformers and spins were searched with the learned potential OrbMol-v2, and then with DFT. Each ion was relaxed in its likely spins, first in def2-SVP, from the neutral's structure, from forms that the potential proposed and, with up to 8 atoms, from stretched and bent ones. It's the lowest form that any start reached, even if its bonds changed. Other isomers weren't searched for, and may lie lower.", "energies": "Differences of single points on those structures, with all electrons and scalar relativity (X2C), in x2c-TZVPPall with diffuse s, p and d functions (on H, x2c-TZVPall with a diffuse s). Each electronic state is the lowest found in ωB97X-D3(BJ), and the other methods start from it. Open shells are unrestricted, and so is a singlet where that was found to lower it. The main method is ωB97M-V, whose VV10 term is added after convergence, and B2GP-PLYP is a double hybrid. Each species has the spin that is lowest in ωB97M-V, unless all three other functionals put another lower. PBE0, and r²SCAN more so, tend to spread a hole or an extra electron too widely, which makes such ions too stable. An anion counts only if it holds its electron, in ωB97M-V and at its own structure, since the energy of one that doesn't depends on the basis.", "CCSD(T)": "On BHandHLYP's determinant of the same state, in x2c-QZVPPall with diffuse s to f functions (on H, x2c-TZVPPall with diffuse s and p). The empty orbitals are cut to the natural ones with fillings over about 10⁻⁴, and MP2 adds the rest. The valence is correlated, with the outer core of groups 1 to 12 and the filled d shell of groups 13 and 14. It isn't extrapolated to a complete basis.", "shared_terms": "Every method's value includes the same spin–orbit shift, from two-component X2C with Boettger's screening, in a split-valence basis, with 30% exact and 70% non-collinear Slater exchange, whose spin part is scaled where a transition metal's spin would otherwise change. In tests that scaling itself lowered a state by up to 0.14 eV (2% of an ionisation energy), and which states had it isn't recorded. The shift can also miss much of a degenerate level's lowering, which matters most in small radicals of heavy metals. Adiabatic values and thresholds are for 0 K, with the same unscaled zero-point energies. Vertical ones have none. An affinity is positive where the anion lies below the neutral.", "neutrals_whose_search_was_refined_in_PBE0-D3(BJ)_in_dft": ["CH3"]}, "checks_against_measurements": ["On 58 measured vertical ionisation energies of main-group molecules (all closed-shell, and mostly halides, hydrides and organics), ωB97M-V is off by a mean of 0.14 eV (1.3%), which passes the limit of 3% that was set beforehand, as do its trends. Its mean signed error is -0.7%, and its largest is 0.64 eV. Its differences between related molecules are 8% off, and 123 of the 123 that are clearly not zero have the right sign. The other methods' mean errors are PBE0-D3(BJ) 2.6% on 58, r²SCAN-D4 3.9% on 58, B2GP-PLYP-D3(BJ) 1.5% on 58, CCSD(T) 0.8% on 57.", "On 34 measured adiabatic ionisation energies of main-group molecules (mostly small hydrides, halides and alkyls, and none of Ga, In, Sn or Zn), ωB97M-V is off by a mean of 0.16 eV (1.6%), which passes the limit of 3% that was set beforehand, as do its trends. Its mean signed error is -1.5%, and its largest is 0.49 eV. Its differences between related molecules are 6% off, and 62 of the 63 that are clearly not zero have the right sign. The other methods' mean errors are PBE0-D3(BJ) 2.0% on 52, r²SCAN-D4 2.6% on 52, B2GP-PLYP-D3(BJ) 1.4% on 52, CCSD(T) 0.7% on 52. Cases that ωB97M-V was probably fitted to don't count for it.", "On 16 measured thresholds of dissociative ionisation (of halomethanes, three hydrides and three carbonyls), ωB97M-V is off by a mean of 0.25 eV (2.1%), which passes the limit of 3% that was set beforehand, as do its trends. It had no case like this one, so this counts as unchecked.", "Vertical affinities and the other thresholds have no check of their own."], "check_of_the_search": "120 of these molecules, of up to 25 atoms, were drawn at random and calculated again from other starts, with twice the search. Of 63 main-group ones, 59 kept their ionisation energies and adiabatic affinity within 0.05 eV (about 0.5% of an ionisation energy), and in 1 a value changed by over 0.2 eV or only one search found the ion. Of 57 with a transition metal, 54 kept their ionisation energies and adiabatic affinity within 0.05 eV (about 0.5% of an ionisation energy), and in none a value changed by over 0.2 eV or only one search found the ion.", "check_in_a_second_code": "Psi4 1.11 repeated ωB97M-V's single points for 56 small molecules drawn at random, from its own first guess and with no search for the electronic state. Of 99 adiabatic ionisation energies and affinities, 88 agree within 0.02 eV (about 0.2% of an ionisation energy, or 1% of an affinity), and 9 differ by over 0.1 eV. In 8 of those Psi4's total energies are the higher, as they would be if it stopped in a higher state. The median difference is 0.3 meV. ", "ionisation": {"vertical_ionisation_energy": {"eV": {"ωB97M-V": 8.98, "PBE0-D3(BJ)": 8.89, "r²SCAN-D4": 8.83, "B2GP-PLYP-D3(BJ)": 9.09, "CCSD(T)": 9.12}, "agreement": "They agree on its sign, and span 0.29 eV (3% of ωB97M-V's).", "of_which_eV": {"spin–orbit": 0.0}}, "adiabatic_ionisation_energy": {"eV": {"ωB97M-V": 8.72, "PBE0-D3(BJ)": 8.58, "r²SCAN-D4": 8.52, "B2GP-PLYP-D3(BJ)": 8.75, "CCSD(T)": 8.83}, "agreement": "They agree on its sign, and span 0.31 eV (4% of ωB97M-V's).", "of_which_eV": {"zero-point": -0.02, "spin–orbit": 0.0}}, "the_ion's_relaxation_from_the_neutral's_structure_in_ωB97M-V_eV": -0.24, "the_orbital_that_is_emptied_in_ωB97M-V": {"percent_on": {"O 2p": 58, "S 3p": 20, "C 2p": 7, "S 3s": 6, "beyond the free atoms' filled and partly filled shells": 5}, "rms_radius_Å": 1.5, "without_that_electron_it_is_a": "doublet"}}, "attachment": {"notes": ["At the neutral's structure, Me2SO⁻ isn't bound in these calculations, so no vertical affinity is given.", "No form of Me2SO⁻ was found that holds its electron and lies less than 1 eV above Me2SO, in ωB97X-D3(BJ) and without zero-point energy.", "With its dipole of 4.1 D in ωB97M-V, the neutral may hold an electron very weakly at its own structure, farther out than these bases reach."]}, "breaking": {"a_threshold_is": "The least energy that an electron has to bring, for two parts at rest in their lowest forms. An ion can appear later than that, since no barrier or rate of breaking is calculated, and attachment happens only at the molecule's resonances, which aren't calculated either. A negative threshold means that the step gives out energy. To break a bond into neutrals or an ion pair, an electron usually has to excite the molecule first, which can take several eV more than the energy given. Only the breaks that are listed were calculated, and another, such as one within a ligand or the loss of H2 or HX, may need less.", "breaks": [{"parts": [{"species": "CH3SO", "spins": {"CH3SO": "doublet", "CH3SO⁺": "singlet", "CH3SO⁻": "singlet"}, "in_ωB97M-V_eV": {"adiabatic ionisation energy": 8.96, "adiabatic electron affinity": 0.97}}, {"species": "CH3", "name": "methyl radical", "spins": {"CH3": "doublet", "CH3⁺": "singlet", "CH3⁻": "singlet"}, "in_ωB97M-V_eV": {"adiabatic ionisation energy": 9.74, "adiabatic electron affinity": 0.05}}], "thresholds": [{"bond dissociation energy at 0 K": "Me2SO → CH3SO + CH3", "eV": {"ωB97M-V": 2.23, "PBE0-D3(BJ)": 2.17, "r²SCAN-D4": 1.99, "B2GP-PLYP-D3(BJ)": 2.16, "CCSD(T)": 2.25}, "agreement": "They agree on its sign, and span 0.26 eV (12% of ωB97M-V's).", "of_which_eV": {"zero-point": -0.27, "spin–orbit": 0.0}}, {"dissociative ionisation": "e⁻ + Me2SO → CH3SO⁺ + CH3 + 2 e⁻", "eV": {"ωB97M-V": 11.19, "PBE0-D3(BJ)": 11.31, "r²SCAN-D4": 11.11, "B2GP-PLYP-D3(BJ)": 11.16, "CCSD(T)": 11.2}, "agreement": "They agree on its sign, and span 0.20 eV (2% of ωB97M-V's).", "of_which_eV": {"zero-point": -0.28, "spin–orbit": 0.0}, "dissociation_energy_of_Me2SO⁺_into_these_in_ωB97M-V_eV": 2.47}, {"dissociative ionisation": "e⁻ + Me2SO → CH3SO + CH3⁺ + 2 e⁻", "eV": {"ωB97M-V": 11.96, "PBE0-D3(BJ)": 12.16, "r²SCAN-D4": 12.14, "B2GP-PLYP-D3(BJ)": 11.93, "CCSD(T)": 12.05}, "agreement": "They agree on its sign, and span 0.23 eV (2% of ωB97M-V's).", "of_which_eV": {"zero-point": -0.22, "spin–orbit": 0.0}, "dissociation_energy_of_Me2SO⁺_into_these_in_ωB97M-V_eV": 3.24}, {"dissociative attachment": "e⁻ + Me2SO → CH3SO⁻ + CH3", "eV": {"ωB97M-V": 1.25, "PBE0-D3(BJ)": 1.31, "r²SCAN-D4": 1.16, "B2GP-PLYP-D3(BJ)": 1.2, "CCSD(T)": 1.21}, "agreement": "They agree on its sign, and span 0.15 eV (12% of ωB97M-V's).", "of_which_eV": {"zero-point": -0.3, "spin–orbit": 0.0}}, {"dissociative attachment": "e⁻ + Me2SO → CH3SO + CH3⁻", "eV": {"ωB97M-V": 2.18, "PBE0-D3(BJ)": 2.25, "r²SCAN-D4": 2.12, "B2GP-PLYP-D3(BJ)": 2.2, "CCSD(T)": 2.19}, "agreement": "They agree on its sign, and span 0.13 eV (6% of ωB97M-V's).", "of_which_eV": {"zero-point": -0.3, "spin–orbit": 0.0}}, {"ion pair": "e⁻ + Me2SO → CH3SO⁻ + CH3⁺ + e⁻", "eV": {"ωB97M-V": 10.99, "PBE0-D3(BJ)": 11.3, "r²SCAN-D4": 11.31, "B2GP-PLYP-D3(BJ)": 10.98, "CCSD(T)": 11.02}, "agreement": "They agree on its sign, and span 0.33 eV (3% of ωB97M-V's).", "of_which_eV": {"zero-point": -0.25, "spin–orbit": 0.0}}]}, {"parts": [{"species": "CH3S(O)CH2", "spins": {"CH3S(O)CH2": "doublet", "CH3S(O)CH2⁺": "singlet", "CH3S(O)CH2⁻": "singlet"}, "in_ωB97M-V_eV": {"adiabatic ionisation energy, to CH3S(O)CH2⁺ (rearranged)": 7.17, "adiabatic electron affinity": 1.65}, "notes": ["CH3S(O)CH2⁺ has 1 stretched or broken S–C bond (2.59 Å) and 1 new C–C contact at a bonding distance (1.56 Å).", "In the search's def2-SVP, the lowest form with the neutral's bonds is a singlet 0.6 eV higher, which may not be a minimum."]}, {"species": "H", "name": "hydrogen atom", "spins": {"H": "doublet", "H⁺": "singlet", "H⁻": "singlet"}, "in_ωB97M-V_eV": {"adiabatic ionisation energy": 13.45, "adiabatic electron affinity": 0.76}}], "thresholds": [{"bond dissociation energy at 0 K": "Me2SO → CH3S(O)CH2 + H", "eV": {"ωB97M-V": 4.32, "PBE0-D3(BJ)": 4.15, "r²SCAN-D4": 4.08, "B2GP-PLYP-D3(BJ)": 4.24, "CCSD(T)": 4.32}, "agreement": "They agree on its sign, and span 0.24 eV (6% of ωB97M-V's).", "of_which_eV": {"zero-point": -0.39, "spin–orbit": 0.0}}, {"dissociative ionisation": "e⁻ + Me2SO → CH3S(O)CH2⁺ (rearranged) + H + 2 e⁻", "eV": {"ωB97M-V": 11.49, "PBE0-D3(BJ)": 11.53, "r²SCAN-D4": 11.53, "B2GP-PLYP-D3(BJ)": 11.46, "CCSD(T)": 11.53}, "agreement": "They agree on its sign, and span 0.07 eV (1% of ωB97M-V's).", "of_which_eV": {"zero-point": -0.29, "spin–orbit": 0.0}, "dissociation_energy_of_Me2SO⁺_into_these_in_ωB97M-V_eV": 2.77}, {"dissociative ionisation": "e⁻ + Me2SO → CH3S(O)CH2 + H⁺ + 2 e⁻", "eV": {"ωB97M-V": 17.78, "PBE0-D3(BJ)": 17.79, "r²SCAN-D4": 17.69, "B2GP-PLYP-D3(BJ)": 17.82, "CCSD(T)": 17.92}, "agreement": "They agree on its sign, and span 0.23 eV (1% of ωB97M-V's).", "of_which_eV": {"zero-point": -0.39, "spin–orbit": 0.0}, "dissociation_energy_of_Me2SO⁺_into_these_in_ωB97M-V_eV": 9.05}, {"dissociative attachment": "e⁻ + Me2SO → CH3S(O)CH2⁻ + H", "eV": {"ωB97M-V": 2.67, "PBE0-D3(BJ)": 2.66, "r²SCAN-D4": 2.64, "B2GP-PLYP-D3(BJ)": 2.65, "CCSD(T)": 2.64}, "agreement": "They agree on its sign, and span 0.03 eV (1% of ωB97M-V's).", "of_which_eV": {"zero-point": -0.39, "spin–orbit": 0.0}}, {"dissociative attachment": "e⁻ + Me2SO → CH3S(O)CH2 + H⁻", "eV": {"ωB97M-V": 3.56, "PBE0-D3(BJ)": 3.57, "r²SCAN-D4": 3.4, "B2GP-PLYP-D3(BJ)": 3.74, "CCSD(T)": 3.6}, "agreement": "They agree on its sign, and span 0.34 eV (10% of ωB97M-V's).", "of_which_eV": {"zero-point": -0.39, "spin–orbit": 0.0}}, {"ion pair": "e⁻ + Me2SO → CH3S(O)CH2⁺ (rearranged) + H⁻ + e⁻", "eV": {"ωB97M-V": 10.73, "PBE0-D3(BJ)": 10.95, "r²SCAN-D4": 10.85, "B2GP-PLYP-D3(BJ)": 10.95, "CCSD(T)": 10.81}, "agreement": "They agree on its sign, and span 0.22 eV (2% of ωB97M-V's).", "of_which_eV": {"zero-point": -0.29, "spin–orbit": 0.0}}]}], "notes": ["In ωB97M-V the lowest dissociative ionisation here is e⁻ + Me2SO → CH3SO⁺ + CH3 + 2 e⁻, at 11.19 eV. It's the lowest in the other methods too.", "In ωB97M-V the lowest dissociative attachment here is e⁻ + Me2SO → CH3SO⁻ + CH3, at 1.25 eV. It's the lowest in the other methods too."]}, "structures": [{"species": "Me2SO", "spin": "singlet", "starts_relaxed": {"by the learned potential": 16, "by DFT": 1}, "in_ωB97X-D3(BJ)": {"parts": [{"part": "CH3", "count": 2, "distances_Å": {"C–H": [1.09, 1.091, 1.092]}, "Hirshfeld_charge_e": 0.05}, {"part": "S", "count": 1, "distances_Å": {"C–S": [1.798, 1.798]}, "Hirshfeld_charge_e": 0.29}, {"part": "O", "count": 1, "distances_Å": {"S–O": 1.484}, "Hirshfeld_charge_e": -0.39}], "zero_point_energy_eV": 2.186, "atoms_Å": "C 0.000 0.000 0.000; S -1.593 -0.831 -0.056; C -2.596 0.661 -0.053; O -1.716 -1.420 -1.412; H 0.084 0.665 -0.862; H 0.763 -0.776 -0.056; H 0.100 0.552 0.936; H -2.318 1.277 -0.910; H -2.455 1.203 0.885; H -3.634 0.344 -0.145"}}, {"species": "Me2SO⁺", "spin": "doublet", "⟨S²⟩_in_ωB97M-V": 0.76, "starts_relaxed": {"by the learned potential": 30, "by DFT": 2}, "in_ωB97X-D3(BJ)": {"parts": [{"part": "CH3", "count": 2, "distances_Å": {"C–H": [1.091, 1.091, 1.092]}, "Hirshfeld_charge_e": 0.28, "Hirshfeld_spin": 0.08}, {"part": "S", "count": 1, "distances_Å": {"C–S": [1.777, 1.777]}, "Hirshfeld_charge_e": 0.54, "Hirshfeld_spin": 0.38}, {"part": "O", "count": 1, "distances_Å": {"S–O": 1.462}, "Hirshfeld_charge_e": -0.1, "Hirshfeld_spin": 0.46}], "zero_point_energy_eV": 2.171, "atoms_Å": "C 0.000 0.000 0.000; S -1.655 -0.634 -0.130; C -2.800 0.724 -0.071; O -1.841 -1.471 -1.314; H 0.168 0.681 -0.837; H 0.667 -0.862 -0.047; H 0.084 0.509 0.962; H -2.578 1.391 -0.907; H -2.671 1.222 0.892; H -3.798 0.293 -0.158"}}], "run_times": ["search over shapes, conformers and spins, with the learned potential OrbMol-v2, 3 runs (6 to 10 atoms): 14 to 18 s each on 4 vCPUs (AMD EPYC).", "ωB97X-D3(BJ) relaxations of a neutral species, with its vibrations, and its single points in four functionals and with spin–orbit coupling, and its ions at that structure, its Hartree–Fock orbitals and its dipole in small fields, in PySCF, 5 runs (1 to 10 atoms): 6 to 644 s each on 4 vCPUs (AMD EPYC).", "CCSD(T) in a quadruple-zeta basis, in PySCF, 5 runs (9 to 10 atoms): 59 to 592 s each on 8 vCPUs (AMD EPYC).", "search over the ions' shapes, conformers and spins, with the learned potential OrbMol-v2, 4 runs (4 to 10 atoms): 24 to 76 s each on 4 vCPUs (AMD EPYC).", "ωB97X-D3(BJ) relaxations of a cation, with its vibrations, and its single points in four functionals and with spin–orbit coupling, in PySCF, 5 runs (1 to 10 atoms): 4 to 361 s each on 4 vCPUs (AMD EPYC).", "ωB97X-D3(BJ) relaxations of an anion, in PySCF (10 atoms): 323 s on 4 vCPUs (AMD EPYC).", "CCSD(T) in a quadruple-zeta basis, in PySCF, 9 runs (1 to 6 atoms): 4 to 139 s each on 4 vCPUs (AMD EPYC).", "ωB97X-D3(BJ) relaxations of an anion, with its vibrations, and its single points in four functionals and with spin–orbit coupling, in PySCF, 4 runs (1 to 9 atoms): 4 to 424 s each on 4 vCPUs (AMD EPYC)."]}